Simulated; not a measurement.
{"material": "Pm-3m LiTl(110) on Im-3m Nb(110)", "family": "joints between two conductors", "design": {"substrate": "Nb", "film": "LiTl", "fit": 1}, "method": "One abrupt interface between two stoichiometric slabs in vacuum, at 0 K, with the film strained to the substrate. Indices are on the axes of each space group's standard setting. Each crystal was relaxed beforehand in r²SCAN+rVV10 in VASP. The learned potential PET-MAD ranked its faces and endings, and with D3 chose the arrangement, and but for magnetic metals and some other magnets set the film's thinning and inner displacements and each slab's far face, which DFT holds as they are. r²SCAN+rVV10 in our DFT code (PAW, 480 eV, dipole correction) relaxed up to 6 Å on each side of the interface, and the same atoms of each slab alone, for up to three pairs of endings. The values are those of the pair with the highest work of separation less the cost of its two cuts, which is the potential's less what the bare slabs gain in DFT.", "check_against_measurements": {"summary": "The works were compared with published values for 30 pairs. The 6 pairs of solid elements, whose values rest on estimated surface energies, were 0.27 J/m² off (root mean square), but the 24 of a metal on a carbide, nitride or boride, mostly measured as liquid drops and then raised by 28% (the median by which the solid metals' calculated surface energies exceed their liquids' measured surface tensions), were 1.3 J/m² too high on average, and their differences hardly beat predicting none (1.15 against 1.26 J/m²). The work functions of 41 faces, nearly all of elements, were 0.31 eV off, and 0.11 eV too low on average. Works between other compounds, and the distance, are unchecked. About a fifth of the library was added after this comparison: most of its magnets, ordered alloys and semimetals, every crystal of over 24 atoms, and those with Pr, Nd or a noble gas.", "properties": {"work of separation": {"bar": "missed, with an error in a change of 1.18 J/m², against a bar of 0.45 and 1.44 for predicting no change", "least_change_taken_as_resolved": "1.45 J/m²"}, "contact potential": {"bar": "missed, with an error in a change of 0.41 eV, against a bar of 0.30 and 0.82 for predicting no change", "least_change_taken_as_resolved": "0.45 eV"}}}, "warnings": ["Nothing tests how far the two crystals would react in time, or whether this interface could be grown. Other faces, endings or oxygen contents can give very different values."], "caution": "Some of these results are doubtful; see the notes after them.", "substrate": {"formula": "Nb", "space_group": "Im-3m", "lattice_lengths_A": [3.294, 3.294, 3.294], "face": "(110)", "cells_in_the_ending": 1, "outer_planes_before_relaxing": "Nb, Nb at 2.3 Å", "bare_work_function_eV": 4.7}, "film": {"formula": "LiTl", "space_group": "Pm-3m", "lattice_lengths_A": [3.43, 3.43, 3.43], "face": "(110)", "cells_in_the_ending": 1, "outer_planes_before_relaxing": "LiTl, LiTl at 2.4 Å", "on_the_relaxed_bare_face": "each element's outermost atom lies at a depth of 0.0 Å for Li and 0.0 Å for Tl", "note": "The lattice lengths are the unstrained crystal's, and the bare levels the strained film's.", "bare_work_function_eV": 3.66}, "fit": "4 cells of LiTl(110) on 9 of Nb(110), with [1-1-2] along [1-15], in 69.1 Å² and 85 atoms; the film is strained by +1.9% and +1.9% in the plane and −0.8% along its normal", "values": {"work_of_separation_J_per_m2": 2.19, "shortest_distance_across_A": 2.88, "contact_potential_eV": -1.04}, "standard_errors": {}, "definitions": {"work_of_separation_J_per_m2": "The energy to part the interface into two relaxed slabs, with the film still strained.", "shortest_distance_across_A": "The shortest distance between an atom of the substrate and one of the film.", "contact_potential_eV": "The film's work function less the substrate's, on the bare faces that join."}, "search": ["the learned potential PET-MAD, with D3's dispersion, relaxed 32 placings, and has a work of separation of 2.12 J/m² for this one", "LiTl ends, before relaxing and in one cell of its face, in LiTl, LiTl at 2.4 Å"], "other_endings": [], "bonding": "shortest distance across 2.88 Å (Tl–Nb, the film's atom first); contacts within 1.17 times their covalent radii and 0.7 Å of both atoms' shortest: Tl–Nb 23.2 per nm² at 2.88–3.41 Å, Li–Nb 15.9 per nm² at 2.94–3.36 Å", "structure": {"cell_A": [[-2.853, -8.069, 0.0], [8.559, 0.0, 0.0], [0.0, 0.0, 34.56]], "symbols": "Nb Nb Nb Nb Nb Nb Nb Nb Nb Nb Nb Nb Nb Nb Nb Nb Nb Nb Nb Nb Nb Nb Nb Nb Nb Nb Nb Nb Nb Nb Nb Nb Nb Nb Nb Nb Nb Nb Nb Nb Nb Nb Nb Nb Nb Li Tl Li Tl Li Tl Li Tl Li Tl Li Tl Li Tl Li Tl Li Tl Li Tl Li Tl Li Tl Li Tl Li Tl Li Tl Li Tl Li Tl Li Tl Li Tl Li Tl", "substrate_atoms": 45, "positions_from_the_learned_potential_A": [[-0.95, -5.38, 6.63], [-0.0, -4.04, 8.86], [-0.95, -5.38, 11.2], [0.01, -4.04, 13.53], [-0.92, -5.35, 15.87], [1.9, -5.38, 6.63], [2.85, -4.04, 8.86], [1.9, -5.38, 11.2], [2.87, -4.03, 13.55], [1.93, -5.39, 15.87], [0.95, -2.69, 6.63], [1.9, -1.35, 8.86], [0.95, -2.69, 11.2], [1.9, -1.35, 13.53], [0.98, -2.73, 15.79], [8.56, -0.0, 6.63], [-1.9, -6.73, 8.86], [0.0, 0.0, 11.2], [-1.9, -6.71, 13.56], [5.66, -8.05, 15.85], [4.75, -5.38, 6.63], [5.7, -4.04, 8.86], [4.75, -5.38, 11.2], [5.72, -4.02, 13.54], [4.79, -5.3, 15.86], [3.8, -2.69, 6.63], [4.75, -1.35, 8.86], [3.8, -2.69, 11.2], [4.75, -1.33, 13.54], [3.85, -2.62, 15.87], [2.85, -0.0, 6.63], [0.95, -6.73, 8.86], [2.85, 0.0, 11.2], [0.97, -6.71, 13.55], [-0.07, -8.06, 15.79], [6.65, -2.69, 6.63], [7.61, -1.35, 8.86], [6.66, -2.69, 11.2], [7.61, -1.32, 13.52], [6.74, -2.64, 15.74], [5.7, -0.0, 6.63], [3.8, -6.73, 8.86], [5.71, 0.0, 11.2], [3.8, -6.71, 13.57], [5.66, -0.03, 15.86], [0.68, -4.56, 27.93], [3.53, -5.57, 27.81], [2.1, -6.57, 25.4], [2.1, -3.55, 25.58], [0.68, -4.56, 23.12], [3.53, -5.56, 23.12], [2.18, -6.47, 20.71], [1.97, -3.4, 20.79], [0.2, -4.0, 18.37], [3.84, -6.63, 18.26], [-2.17, -6.58, 27.93], [0.68, -7.59, 27.81], [2.1, -0.52, 25.4], [-0.75, -5.57, 25.58], [-2.17, -6.57, 23.12], [0.68, -7.58, 23.12], [2.22, -0.32, 20.73], [-0.78, -5.47, 20.74], [-1.98, -6.71, 18.4], [0.79, -6.81, 18.28], [3.53, -2.54, 27.93], [6.38, -3.56, 27.81], [4.96, -4.56, 25.4], [4.96, -1.54, 25.58], [3.53, -2.54, 23.12], [6.39, -3.55, 23.12], [4.86, -4.72, 20.7], [4.83, -1.47, 20.0], [3.03, -4.01, 18.32], [5.93, -3.86, 18.23], [6.38, -0.53, 27.93], [0.68, -1.54, 27.81], [-0.75, -2.54, 25.4], [4.96, -7.59, 25.58], [6.39, -0.52, 23.12], [0.68, -1.53, 23.12], [-0.91, -2.59, 20.78], [5.05, -7.73, 20.8], [7.42, -1.29, 18.29], [1.78, -1.42, 18.22]], "relaxed_positions_A": [[-0.95, -5.38, 6.63], [-0.0, -4.04, 8.86], [-0.95, -5.38, 11.2], [0.0, -4.06, 13.51], [-0.93, -5.37, 15.86], [1.9, -5.38, 6.63], [2.85, -4.04, 8.86], [1.9, -5.38, 11.2], [2.87, -4.04, 13.52], [1.93, -5.39, 15.85], [0.95, -2.69, 6.63], [1.9, -1.35, 8.86], [0.95, -2.69, 11.2], [1.9, -1.36, 13.51], [0.96, -2.75, 15.78], [8.56, -0.0, 6.63], [-1.9, -6.73, 8.86], [0.0, 0.0, 11.2], [-1.9, -6.72, 13.53], [5.67, -8.06, 15.85], [4.75, -5.38, 6.63], [5.7, -4.04, 8.86], [4.75, -5.38, 11.2], [5.71, -4.03, 13.52], [4.8, -5.32, 15.82], [3.8, -2.69, 6.63], [4.75, -1.35, 8.86], [3.8, -2.69, 11.2], [4.75, -1.34, 13.52], [3.83, -2.65, 15.85], [2.85, -0.0, 6.63], [0.95, -6.73, 8.86], [2.85, 0.0, 11.2], [0.96, -6.72, 13.52], [-0.05, -8.1, 15.76], [6.65, -2.69, 6.63], [7.61, -1.35, 8.86], [6.66, -2.69, 11.2], [7.62, -1.31, 13.51], [6.72, -2.63, 15.72], [5.7, -0.0, 6.63], [3.8, -6.73, 8.86], [5.71, 0.0, 11.2], [3.8, -6.72, 13.54], [5.68, -0.04, 15.84], [0.65, -4.53, 27.99], [3.5, -5.54, 27.87], [2.08, -6.54, 25.46], [2.08, -3.52, 25.64], [0.66, -4.53, 23.18], [3.51, -5.54, 23.18], [2.16, -6.44, 20.73], [1.98, -3.4, 20.84], [0.18, -4.04, 18.39], [3.85, -6.62, 18.24], [-2.2, -6.55, 27.99], [0.65, -7.56, 27.87], [2.08, -0.49, 25.46], [-0.78, -5.54, 25.64], [-2.2, -6.54, 23.18], [0.66, -7.55, 23.18], [2.16, -0.34, 20.77], [-0.79, -5.5, 20.79], [-1.97, -6.73, 18.41], [0.8, -6.85, 18.27], [3.5, -2.51, 27.99], [6.36, -3.53, 27.87], [4.93, -4.53, 25.46], [4.93, -1.51, 25.64], [3.51, -2.51, 23.18], [6.36, -3.52, 23.18], [4.82, -4.71, 20.7], [4.82, -1.48, 20.15], [3.03, -4.0, 18.33], [5.9, -3.86, 18.23], [6.36, -0.5, 27.99], [0.65, -1.51, 27.87], [-0.77, -2.51, 25.46], [4.93, -7.56, 25.64], [6.36, -0.49, 23.18], [0.66, -1.5, 23.18], [-0.89, -2.57, 20.84], [5.0, -7.67, 20.84], [7.39, -1.29, 18.32], [1.77, -1.45, 18.22]], "largest_force_eV_per_A": 0.036}, "notes_on_the_results": {"warnings": ["The joined cell has rearranged, moving an atom of Li in LiTl by 1.6 Å, and another search could end elsewhere."]}, "run_times": ["structure search with the learned potential PET-MAD and D3 (85 atoms): 68 s on 16 vCPUs (AMD EPYC).", "r²SCAN+rVV10 relaxation of a slab in our DFT code, 3 runs (40 to 85 atoms): 23 to 119 s each on 16 vCPUs (AMD EPYC, Intel Xeon).", "r²SCAN+rVV10 single point of a slab in our DFT code, 3 runs (40 to 85 atoms): 23 to 168 s each on 16 vCPUs (AMD EPYC, Intel Xeon)."]}